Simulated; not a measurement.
{"formula": "TiTaPt2", "space_group": "P4/mmm", "property": "Bader charges", "method": {"name": "r²SCAN, with Bader's analysis of the density", "program": "our DFT code", "known_error": "In our tests on over 100 crystals, our DFT code's and VASP's mean charges of an element differed by 0.01 e in the median, and by about 0.3 e at most, in perchlorates, where our DFT code's match a calculation with all the electrons."}, "notes": ["A Bader charge is not an oxidation state: in a salt it's usually smaller, and in an alloy it also counts how the atoms share the space.", "Our own script averages the atoms' charges, and gives any maximum of the density on a bond between two like atoms of a non-metal or metalloid to those atoms.", "Electrons between the atoms, as in an electride, count as an atom's unless the density has a maximum there.", "The values leave out spin–orbit coupling.", "The remaining notes are on the crystal's structure and ground state.", "r²SCAN can give a metal moments that are too large, or that the real one lacks, and can choose the wrong order."], "caution": "The crystal's structure or ground state is in some doubt; see the notes after the results.", "values": {"mean_charges_e": {"Ti": 1.4, "Ta": 1.18, "Pt": -1.29}, "mean_basin_volumes_Å3": {"Ti": 9.9, "Ta": 13.4, "Pt": 19.9}}, "structure": {"cell": {"a": 2.807, "c": 8}, "sites": [["Ti", "1a", 0, 0, 0], ["Ta", "1b", 0, 0, 0.5], ["Pt", "2h", 0.5, 0.5, 0.2457]], "relaxed_in": "r²SCAN", "starting_structure": "a calculated one from the Alexandria database"}, "ground_state": {"method": "r²SCAN", "program": "our DFT code", "energy_above_hull_meV_per_atom": 12, "magnetic_order": "ferromagnetic", "kind_of_order_is_decided_in_this_method": false}, "notes_on_the_results": {"notes": ["The remaining notes are on the crystal's structure and ground state.", "The magnetic order is undecided, since the lowest states are too close to rank with confidence."]}, "run_times": {"this_property": ["Our DFT code, r²SCAN single point with Bader charges (4 atoms, 3,456 k-points, spin-polarised): 83 s on 4 vCPUs (AMD EPYC)."]}}